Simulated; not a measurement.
{"formula": "Pd2ZrSn", "space_group": "Fm-3m", "property": "relaxed structure and ground state", "method": {"name": "rev-vdW-DF2", "program": "VASP 6.6.1", "in_general": "The crystal is relaxed with density functional theory in VASP, a plane-wave PAW code, using rev-vdW-DF2, a nonlocal van der Waals functional, with spin. DFT starts from a learned potential's guess (PET-MAD or PET-OMat) where that lies near the starting structure, and from the starting structure too where the guess goes far. A few collinear magnetic orders are tried wherever a moment survives, and the relaxation keeps the starting symmetry unless such an order lowers it. All this is at 0 K, for perfectly ordered crystals, without zero-point energy, spin–orbit coupling or a Hubbard U. VASP gives the energies, forces and stresses, and our own optimiser moves the atoms and the cell, with the stress corrected for the finite cutoff."}, "values": {"volume_Å3_per_atom": 17.93, "density_g_per_cm3": 9.79, "formation_energy_eV_per_atom": -0.749, "band_gap_eV": 0.0, "magnetic_order": "none"}, "structure": {"cell": {"a": 6.595}, "sites": [["Pd", "8c", 0.25, 0.25, 0.25], ["Zr", "4a", 0, 0, 0], ["Sn", "4b", 0.5, 0.5, 0.5]], "relaxed_in": "rev-vdW-DF2", "starting_structure": "a calculated one from the Materials Cloud three-dimensional crystals database, as copied in the data set Massive Atomic Diversity", "before_relaxation": {"space_group": "Fm-3m", "cell": {"a": 6.542}, "sites": [["Pd", "8c", 0.25, 0.25, 0.25], ["Zr", "4a", 0, 0, 0], ["Sn", "4b", 0.5, 0.5, 0.5]]}}, "notes_on_the_results": {"notes": ["Relaxed Pd₂ZrSn: space group Fm-3m, 4 atoms in the primitive cell, 17.93 Å³ per atom, 9.79 g/cm³", "Neighbours: Pd has 4 Sn at 2.86 Å, 4 Zr at 2.86 Å and 6 Pd at 3.30 Å. Zr has 8 Pd at 2.86 Å and 6 Sn at 3.30 Å. Sn has 8 Pd at 2.86 Å and 6 Zr at 3.30 Å.", "Formation energy: −0.749 eV per atom, from fcc Pd (space group Fm-3m, ferromagnetic in rev-vdW-DF2, unlike the real metal), hcp Zr (space group P6_3/mmc) and grey Sn (space group Fd-3m).", "Magnetism: no moments. No lower state came from starting with parallel spins.", "Band gap (rev-vdW-DF2): none, so it is a metal. The density of states at the Fermi level, averaged over about 0.1 eV, is 0.44 per eV per atom."]}, "run_times": {"this_calculation": ["VASP, rev-vdW-DF2 single point, 3 runs (4 atoms, light settings): from 20 s (4×4×4 k-mesh, spin-polarised) to 31 s (7×7×7 k-mesh, spin-polarised) on 16 vCPUs (AMD EPYC), summing to 74 s.", "The learned potential PET-OMat, finite-difference Hessian to precondition DFT's relaxation, 2 runs (4 atoms): 11 to 12 s each on 4 vCPUs (AMD EPYC).", "VASP, rev-vdW-DF2 relaxation, 2 runs (4 atoms, 3 steps): 63 s (7×7×7 k-mesh) and 2.5 min (12×12×12 k-mesh) on 16 vCPUs (AMD EPYC).", "VASP, rev-vdW-DF2 single point with band energies (4 atoms, 9×9×9 k-mesh, bands at 68 k-points): 54 s on 16 vCPUs (AMD EPYC).", "Together these used 92 vCPU-minutes."]}}